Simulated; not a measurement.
{"formula": "Ti3Al3C5", "space_group": "P6_3/mmc", "property": "relaxed structure and formation energy", "method": {"name": "r²SCAN", "program": "dft", "known_error": "On alloys and other crystals with few anions or none in our tests, it missed measured formation enthalpies by 0.05 eV per atom and volumes by 1.5% on average. Its competing phases and elements may have used one too. Put on one zero, their energies agreed within 0.13 meV per atom in nine of ten, but about one magnetic run in fifty ended in another state."}, "notes": ["A learned potential took the relaxation's first steps, and DFT finished it. No distortion of lower symmetry was looked for, except any that an order of spins or orbitals brings, so the crystal may be unstable against one.", "The hull is built from a list of measured and predicted phases of these elements, in the same method. Most of those were relaxed by a learned potential and then loosely by DFT, which in a few left the potential's cell as it was.", "In our tests the cohesive energies of 22 transition metals missed by 0.4 eV per atom on average, and a compound carries its elements' errors in proportion.", "The states at the Fermi level are averaged over about 0.1 eV.", "A label such as Ti1 counts that element's sites, in the structure's order.", "The formation energy is relative to ω-Ti (lower in r²SCAN than its usual form), fcc Al and graphite.", "Our list of phases has no other structure of this formula, so none was compared."], "values": {"formation_energy_eV_per_atom": -0.595, "energy_above_hull_meV_per_atom": 35, "cohesive_energy_eV_per_atom": 6.31, "band_gap_eV": 0.0, "states_at_fermi_level_per_eV_per_atom": 0.11, "unenhanced_sommerfeld_coefficient_mJ_per_K2_per_mol_of_atoms": 0.26, "density_g_per_cm3": 4.04, "volume_Å3_per_atom": 10.64, "magnetic_order": "none", "dimensions_of_bonding": 3, "is_polar": false, "nearest_neighbours_Å": {"Al–C": 1.85, "Ti–C": 2.17}, "neighbours": {"Ti1": "6 C at 2.23 Å and 12 Ti (6 at 3.01 and 6 at 3.21 Å) [TiC₆ octahedron]", "Ti2": "6 C (3 at 2.17 and 3 at 2.34 Å), 3 Al at 2.84 Å and 9 Ti (3 at 3.01 and 6 at 3.21 Å) [TiC₆ octahedron, angles 87 to 96°]", "Al1": "3 C at 1.85 Å [AlC₃ trigonal plane]", "Al2": "4 C (3 at 1.99 and 1 at 2.04 Å), 3 Al at 2.76 Å and 3 Ti at 2.84 Å [AlC₄ tetrahedron]", "C1": "5 Al (3 at 1.85 and 2 at 2.04 Å)", "C2": "3 Al at 1.99 Å and 3 Ti at 2.34 Å", "C3": "6 Ti (3 at 2.17 and 3 at 2.23 Å)"}, "lowest_mixture_of_other_formulas": [{"formula": "TiC", "space_group": "Fm-3m", "share_of_atoms": 0.531, "formation_energy_eV_per_atom": -0.98, "structure_is_from": "the Materials Project"}, {"formula": "Al4C3", "space_group": "R-3m", "share_of_atoms": 0.441, "formation_energy_eV_per_atom": -0.22, "structure_is_from": "the Materials Project"}, {"formula": "TiAl3", "space_group": "I4/mmm", "share_of_atoms": 0.028, "formation_energy_eV_per_atom": -0.44}], "energy_above_that_mixture_meV_per_atom": 35}, "structure": {"cell": {"a": 3.211, "c": 26.212}, "sites": [["Ti", "2a", 0, 0, 0], ["Ti", "4f", "1/3", "2/3", 0.5904], ["Al", "2b", 0, 0, 0.25], ["Al", "4f", "1/3", "2/3", 0.1722], ["C", "2c", "1/3", "2/3", 0.25], ["C", "4e", 0, 0, 0.1449], ["C", "4f", "1/3", "2/3", 0.0475]], "relaxed_in": "r²SCAN", "before_relaxation": {"source": "a guess, made by putting other elements into another crystal's structure, and relaxing or resizing it with learned potentials", "space_group": "P6_3/mmc", "cell": {"a": 3.211, "c": 26.315}, "sites": [["Ti", "2a", 0, 0, 0], ["Ti", "4f", "1/3", "2/3", 0.5907], ["Al", "2b", 0, 0, 0.25], ["Al", "4f", "1/3", "2/3", 0.1725], ["C", "2c", "1/3", "2/3", 0.25], ["C", "4e", 0, 0, 0.1449], ["C", "4f", "1/3", "2/3", 0.0477]]}}, "notes_on_the_results": {"notes": ["The relaxed crystal is itself among the listed phases, one built by analogy with a form of Hf₃Al₃C₅.", "No moments survive from a start with parallel spins."]}, "run_times": {"relaxation_and_ground_state": ["The learned potential PET-MAD, first guess at the structure, which DFT may not use (22 atoms): 14 s on 4 vCPUs (AMD EPYC).", "r²SCAN single point, 2 runs (22 atoms): 12 s (49 k-points, spin-polarised) and 13 s (242 k-points, light settings) on 4 vCPUs (AMD EPYC).", "r²SCAN single point, 2 runs (22 atoms): 8 s (450 k-points) and 10 s (242 k-points, spin-polarised, light settings) on 16 vCPUs (AMD EPYC).", "r²SCAN relaxation (22 atoms, 288 k-points, 6 steps): 13 s on 16 vCPUs (AMD EPYC).", "r²SCAN single point with band energies (22 atoms, 288 k-points, bands at 106 k-points): 11 s on 16 vCPUs (AMD EPYC).", "Together these used 14 vCPU-minutes."]}}